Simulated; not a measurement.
{"formula": "LaCoC2", "space_group": "Cc", "property": "orbital make-up of the electronic states", "method": {"name": "r²SCAN, with Löwdin's projections of the states", "program": "our DFT code", "known_error": "In our tests on 61 crystals, our DFT code and VASP agreed within 0.05 eV on a centre and 1 point on a share nine times in ten, but another choice of orbitals often changes a share by 10 to 60% of itself, and typically moves a centre by 0.1 eV, or by 0.3 for an early metal's d and 0.7 for a metal's p."}, "notes": ["Our DFT code projects the states on free atoms' orbitals, made orthogonal by Löwdin's method, and our own script averages over energy, so counts and shares are approximate.", "A shell's centre is the mean energy of the middle 80% of its filled states, over all its element's atoms, and its marks are the means around their 10% and 90% points. Its count includes its share of the bonds, so a formally empty shell has one too.", "Energies are from the Fermi level, and states are counted down to −12 eV, or −17 for La 5d and C 2p. A shell may have gaps between its marks, so its centre is a mean and needn't be a level. Weight in a distant band can pull a mark far out, and the centre too.", "Densities of states are of both spins, and are converged to about 5%, except beside narrow peaks and in dips. Those at the Fermi level are averaged over about 0.1 eV, so beside a steep edge they take in its tail.", "The rest of the states lies in shells that aren't named, such as most elements' outer s, or in no orbital, as between the atoms. Most metals' empty p shells aren't projected on, so their neighbours' counts and shares take in part of that weight.", "The d shell of La is wide enough to take in part of the neighbours' states, so its weight in the filled states and at the Fermi level can be too high.", "The f shell of La is empty in the free atom, so its count is mixed in from other states, and its weight in the filled states and at the Fermi level depends much on the projection."], "caution": "The crystal's structure or ground state is in some doubt; see the notes after the results.", "structure": {"cell": {"a": 5.464, "b": 5.465, "c": 7.403, "beta": 102.31}, "sites": [["La", "4a", 0, 0.075, 0], ["Co", "4a", 0.0582, 0.4271, 0.6934], ["C", "4a", 0.332, 0.1774, 0.7717], ["C", "4a", 0.4835, 0.0766, 0.9238]], "relaxed_in": "r²SCAN", "starting_structure": "a calculated one from the Materials Project"}, "values": {"filled_shells": {"La 5d": {"electrons_per_atom": 1.9, "centre_eV": -3.67, "lower_mark_eV": -9.5, "upper_mark_eV": -1.1}, "La 4f": {"electrons_per_atom": 0.2, "centre_eV": -2.18, "lower_mark_eV": -6.1, "upper_mark_eV": -0.5}, "Co 3d": {"electrons_per_atom": 7.8, "centre_eV": -1.65, "lower_mark_eV": -4.2, "upper_mark_eV": -0.7}, "C 2p": {"electrons_per_atom": 3.2, "centre_eV": -4.97, "lower_mark_eV": -10.1, "upper_mark_eV": -1.7}}, "states_at_the_fermi_level_per_eV_per_atom": 0.083, "mean_states_per_eV_per_atom_in_ranges_from_the_fermi_level": {"−1.5 to 0 eV": 0.83, "−0.3 to 0 eV": 0.15, "0 to 0.3 eV": 0.24, "0 to 1.5 eV": 0.4}, "shares_at_the_fermi_level_percent": {"Co 3d": 55, "La 5d": 19, "C 2p": 17, "La 4f": 4, "the rest": 6}, "states_at_the_fermi_level_per_eV_per_atom_of_its_element": {"La 5d": 0.064, "La 4f": 0.012, "Co 3d": 0.18, "C 2p": 0.028}}, "ground_state": {"method": "r²SCAN", "program": "our DFT code", "energy_above_hull_meV_per_atom": 0, "magnetic_order": "none"}, "notes_on_the_results": {"notes": ["Within 1.5 eV of the Fermi level the density of states, per eV and atom and averaged over about 0.1 eV, is highest (1.41) at −1.05 eV. It stays above half of that from −2.12 to −0.68 eV. Within 1.5 eV of the Fermi level it is lowest (0.083) at the Fermi level.", "The remaining notes are on the crystal's structure and ground state.", "The ground state's bands, in r²SCAN, touch or overlap only slightly, and that functional can close a real gap."]}, "run_times": {"this_property": ["Our DFT code, r²SCAN single point with density of states (8 atoms, 405 k-points, 2,601-point k-mesh for the density of states): 27 s on 16 vCPUs (AMD EPYC)."]}}